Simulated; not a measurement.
{"material": "TaPd₃ on O-terminated diamond(001)", "family": "contacts to diamond", "design": {"semiconductor": "diamond", "face": "(001)", "contact": "TaPd3", "termination": "O"}, "name": "TaPd₃ on O-terminated diamond(001)", "semiconductor": "diamond", "semiconductor_face": "(001)", "contact": "TaPd3", "contact_structure": "relaxed from COD 1523443", "contact_space_group": "I4/mmm", "spin": "none, so any magnetic order is left out", "terminating_element": "O", "segregated_element": null, "method": "Periodic cells of alternating semiconductor and contact, each with two interfaces and its own orientation of the contact, which takes the strain. The learned potential PET-MAD chose each cell's endings and arrangement. Our DFT code then relaxed all but the semiconductor's middle in r²SCAN (PAW, 480 eV). A barrier joins r²SCAN's Fermi level to the bulk's HSE06 band edges through the electrostatic potential in that middle, with spin–orbit coupling in the valence edge. It and the interface energy are means of the cell's two interfaces. The interface energy is against the bulk semiconductor and the strained contact, whose strain energy is the learned potential's, at the chemical potentials given, which are in the middle of any range that is left free, and against the pure element for any added atoms. That with no reservoir has each cell at the potentials that favour it least, of those that the two crystals allow. A relaxation has settled once its forces are under 0.12 eV/Å and the next step promises under 0.03 eV, or once they are under 0.35 eV/Å and two steps have gained under 0.03 eV.", "check_against_measurements": {"summary": "This method failed its comparison with measurements on such contacts. Against published hole barriers of 38 contacts on bare or terminated diamond, it was 0.62 eV off (root mean square), and 0.31 eV too high on average. The difference between two contacts or terminations was 0.66 eV off, which ties with the 0.67 eV of predicting none. Compounds and interface energies are unchecked. That comparison came before terminated faces were made to keep their order, and a rerun of most of those cases was no better. The calculated gap is 5.30 eV, against a measured 5.47 (as quoted by Baumann and Nemanich, Journal of Applied Physics 83, 2072, 1998). So these values are this method's, and aren't known to be a real contact's.", "properties": {}}, "notes": ["with one cell, the barrier is that of the arrangement found, and another search could give a different one", "the interface energy includes the added atoms' binding, against their own gas or crystal, so it can be negative", "every interface is clean and at 0 K; the search lets the outer 3 to 4 Å of each crystal mix, which for a reactive metal can take up most or all of the contact, as that may be only 11 Å thick", "the search is short and can miss the lowest arrangement, and the barriers have no image lowering or band bending", "the k-mesh is shifted to leave out the zone's centre, so states at a band's very edge aren't sampled; a negative barrier means that the Fermi level lies in the band, and its size is rough", "VASP supplied the band edges' small steps from the k-mesh to the true extrema, and the spin–orbit shift", "each face has one terminating atom for each of its outer atoms, and the search favoured arrangements that keep that layer on it under the contact"], "electron_barrier_eV": 1.48, "hole_barrier_eV": 3.81, "hse06_band_gap_eV": 5.3, "interface_energy_J_per_m2": -0.15, "interface_energy_with_no_reservoir_J_per_m2": 0.18, "values_are": "means over the cells", "cells_without_a_result": 0, "barrier_standard_error_eV": 0.52, "barrier_standard_error_is": "from the 0.52 eV by which such a contact's cells usually scatter", "chemical_potentials_against_the_elements_eV": {"C": 0.0, "Ta": -0.98, "Pd": -0.33}, "cells": [{"contact_face": "(001)", "contact_strains_percent": [2.2, 2.2], "area_angstrom2": 31.7, "formula": "C90O10Pd22Ta6", "electron_barrier_eV": 1.48, "hole_barrier_eV": 3.81, "interface_energy_J_per_m2": -0.15, "k_mesh": [6, 6, 1], "largest_force_eV_per_angstrom": 0.262, "relaxation_settled": true, "thickest_mixed_layer_angstrom": 0.0, "contact_atoms": 28, "contact_atoms_over_3.6_angstrom_from_the_semiconductors": 28, "structure_from_the_learned_potential": {"lattice_angstrom": [[2.518, 5.035, 0.0], [-5.035, 2.518, 0.0], [1.456, 1.538, 33.297]], "species": ["Pd", "Pd", "Ta", "Ta", "Pd", "Pd", "Pd", "Pd", "O", "O", "O", "O", "O", "C", "C", "C", "C", "C", "C", "C", "C", "C", "C", "C", "C", "C", "C", "C", "C", "C", "C", "C", "C", "C", "C", "C", "C", "C", "C", "C", "C", "C", "C", "C", "C", "C", "C", "C", "C", "C", "C", "C", "C", "C", "C", "C", "C", "C", "C", "C", "C", "C", "C", "C", "C", "C", "C", "C", "C", "C", "C", "C", "C", "C", "C", "C", "C", "C", "C", "C", "C", "C", "C", "C", "C", "C", "C", "C", "C", "C", "C", "C", "C", "C", "C", "C", "C", "C", "C", "C", "C", "C", "C", "O", "O", "O", "O", "O", "Pd", "Pd", "Pd", "Pd", "Ta", "Ta", "Pd", "Pd", "Pd", "Pd", "Pd", "Pd", "Pd", "Pd", "Ta", "Ta", "Pd", "Pd", "Pd", "Pd"], "cartesian_positions_angstrom": [[-0.572, 3.089, -13.162], [-1.854, 6.863, -13.16], [-3.122, 4.349, -13.141], [0.696, 5.612, -13.141], [-1.217, 4.976, -11.35], [-2.469, 2.458, -11.351], [1.302, 3.726, -11.316], [0.052, 1.204, -11.314], [-3.776, 3.784, -8.806], [1.266, 3.78, -8.813], [-1.256, 3.769, -8.804], [-1.256, 1.252, -8.816], [-1.252, 6.286, -8.801], [1.261, 5.039, -7.984], [-1.256, 2.506, -7.984], [-3.768, 2.515, -7.988], [-3.773, 5.036, -7.984], [-1.255, 5.026, -7.979], [-2.51, 7.55, -7.124], [0.004, 2.515, -7.124], [-2.514, 5.031, -7.116], [0.002, 5.034, -7.119], [-2.511, 2.518, -7.121], [-2.52, 6.292, -6.228], [0.008, 3.772, -6.23], [0.0, 1.257, -6.23], [-2.522, 3.77, -6.226], [0.006, 6.293, -6.229], [-1.258, 3.779, -5.34], [1.262, 3.771, -5.333], [-1.256, 6.288, -5.342], [-1.254, 1.258, -5.34], [-3.78, 3.773, -5.337], [-1.259, 5.036, -4.445], [-1.261, 2.515, -4.45], [1.26, 5.035, -4.452], [-3.775, 2.512, -4.452], [1.258, 2.512, -4.448], [0.0, 5.036, -3.561], [-2.518, 2.518, -3.561], [-2.518, 5.036, -3.561], [0.0, 0.0, -3.561], [0.0, 2.518, -3.561], [0.0, 6.294, -2.67], [-2.518, 3.777, -2.67], [-2.518, 6.294, -2.67], [0.0, 1.259, -2.67], [0.0, 3.777, -2.67], [1.259, 3.777, -1.78], [-1.259, 1.259, -1.78], [-1.259, 3.777, -1.78], [-1.259, 6.294, -1.78], [-3.777, 3.777, -1.78], [1.259, 5.036, -0.89], [-1.259, 2.518, -0.89], [-1.259, 5.036, -0.89], [-3.777, 2.518, -0.89], [1.259, 2.518, -0.89], [-2.518, 5.036, 0.0], [0.0, 0.0, 0.0], [0.0, 2.518, 0.0], [0.0, 5.036, 0.0], [-2.518, 2.518, 0.0], [-2.518, 6.294, 0.89], [0.0, 1.259, 0.89], [0.0, 3.777, 0.89], [-2.518, 1.259, 0.89], [-2.518, 3.777, 0.89], [-1.259, 3.777, 1.78], [-1.259, 6.294, 1.78], [-3.777, 3.777, 1.78], [1.259, 3.777, 1.78], [-1.259, 1.259, 1.78], [-1.259, 5.036, 2.67], [-3.777, 2.518, 2.67], [1.259, 2.518, 2.67], [1.259, 5.036, 2.67], [-1.259, 2.518, 2.67], [0.0, 2.518, 3.561], [0.0, 5.036, 3.561], [-2.518, 2.518, 3.561], [-2.518, 5.036, 3.561], [0.0, 0.0, 3.561], [0.005, 3.776, 4.444], [-2.519, 6.294, 4.44], [0.001, 1.259, 4.444], [-2.516, 1.261, 4.441], [-2.514, 3.775, 4.442], [-3.775, 3.782, 5.327], [-1.254, 3.774, 5.326], [-1.257, 6.298, 5.327], [-1.26, 1.256, 5.329], [1.262, 3.78, 5.333], [-1.253, 5.037, 6.222], [-3.768, 2.522, 6.223], [1.261, 5.039, 6.222], [1.261, 2.521, 6.226], [-1.254, 2.516, 6.228], [-2.513, 5.037, 7.086], [-2.513, 2.522, 7.094], [2.519, 5.032, 7.077], [0.003, 5.033, 7.091], [0.006, 2.52, 7.09], [-2.517, 3.781, 7.91], [-2.512, 6.296, 7.911], [-0.011, 1.252, 7.906], [-0.001, 6.295, 7.923], [0.009, 3.775, 7.924], [-2.294, 1.473, 10.43], [-1.012, 3.987, 10.446], [-4.799, 2.76, 10.452], [-3.52, 5.269, 10.468], [-0.398, 2.112, 12.258], [-1.637, 5.897, 12.259], [-2.899, 3.364, 12.271], [0.867, 4.637, 12.279], [-3.535, 5.258, 14.259], [-2.275, 1.483, 14.27], [-4.792, 2.742, 14.264], [-1.016, 4.0, 14.265], [-0.386, 2.113, 16.205], [-1.646, 5.884, 16.204], [-2.904, 3.373, 16.207], [0.868, 4.63, 16.206], [-1.016, 3.998, 18.153], [-4.792, 2.739, 18.14], [-2.274, 1.48, 18.149], [-3.533, 5.257, 18.145]]}, "structure_relaxed_in_r2scan": {"lattice_angstrom": [[2.518, 5.035, 0.0], [-5.035, 2.518, 0.0], [1.45, 1.555, 33.852]], "species": ["Pd", "Pd", "Ta", "Ta", "Pd", "Pd", "Pd", "Pd", "O", "O", "O", "O", "O", "C", "C", "C", "C", "C", "C", "C", "C", "C", "C", "C", "C", "C", "C", "C", "C", "C", "C", "C", "C", "C", "C", "C", "C", "C", "C", "C", "C", "C", "C", "C", "C", "C", "C", "C", "C", "C", "C", "C", "C", "C", "C", "C", "C", "C", "C", "C", "C", "C", "C", "C", "C", "C", "C", "C", "C", "C", "C", "C", "C", "C", "C", "C", "C", "C", "C", "C", "C", "C", "C", "C", "C", "C", "C", "C", "C", "C", "C", "C", "C", "C", "C", "C", "C", "C", "C", "C", "C", "C", "C", "O", "O", "O", "O", "O", "Pd", "Pd", "Pd", "Pd", "Ta", "Ta", "Pd", "Pd", "Pd", "Pd", "Pd", "Pd", "Pd", "Pd", "Ta", "Ta", "Pd", "Pd", "Pd", "Pd"], "cartesian_positions_angstrom": [[-0.569, 3.085, -13.495], [-1.839, 6.864, -13.494], [-3.099, 4.347, -13.495], [0.691, 5.602, -13.495], [-1.205, 4.974, -11.7], [-2.462, 2.456, -11.702], [1.313, 3.716, -11.684], [0.056, 1.199, -11.684], [-3.776, 3.775, -8.808], [1.258, 3.777, -8.808], [-1.259, 3.779, -8.798], [-1.259, 1.26, -8.812], [-1.261, 6.294, -8.802], [1.256, 5.039, -7.995], [-1.254, 2.516, -7.992], [-3.778, 2.517, -7.99], [-3.772, 5.034, -7.994], [-1.257, 5.038, -7.99], [-2.521, 7.552, -7.124], [0.005, 2.518, -7.124], [-2.515, 5.035, -7.12], [-0.001, 5.034, -7.12], [-2.516, 2.518, -7.126], [-2.516, 6.294, -6.228], [0.001, 3.775, -6.228], [-0.001, 1.258, -6.232], [-2.521, 3.775, -6.229], [0.001, 6.295, -6.231], [-1.261, 3.778, -5.34], [1.261, 3.778, -5.34], [-1.256, 6.294, -5.338], [-1.259, 1.261, -5.34], [-3.779, 3.78, -5.339], [-1.259, 5.036, -4.448], [-1.259, 2.519, -4.45], [1.259, 5.037, -4.45], [-3.776, 2.52, -4.45], [1.259, 2.52, -4.449], [0.0, 5.036, -3.561], [-2.518, 2.518, -3.561], [-2.518, 5.036, -3.561], [0.0, 0.0, -3.561], [0.0, 2.518, -3.561], [0.0, 6.294, -2.67], [-2.518, 3.777, -2.67], [-2.518, 6.294, -2.67], [0.0, 1.259, -2.67], [0.0, 3.777, -2.67], [1.259, 3.777, -1.78], [-1.259, 1.259, -1.78], [-1.259, 3.777, -1.78], [-1.259, 6.294, -1.78], [-3.777, 3.777, -1.78], [1.259, 5.036, -0.89], [-1.259, 2.518, -0.89], [-1.259, 5.036, -0.89], [-3.777, 2.518, -0.89], [1.259, 2.518, -0.89], [-2.518, 5.036, 0.0], [0.0, 0.0, 0.0], [0.0, 2.518, 0.0], [0.0, 5.036, 0.0], [-2.518, 2.518, 0.0], [-2.518, 6.294, 0.89], [0.0, 1.259, 0.89], [0.0, 3.777, 0.89], [-2.518, 1.259, 0.89], [-2.518, 3.777, 0.89], [-1.259, 3.777, 1.78], [-1.259, 6.294, 1.78], [-3.777, 3.777, 1.78], [1.259, 3.777, 1.78], [-1.259, 1.259, 1.78], [-1.259, 5.036, 2.67], [-3.777, 2.518, 2.67], [1.259, 2.518, 2.67], [1.259, 5.036, 2.67], [-1.259, 2.518, 2.67], [0.0, 2.518, 3.561], [0.0, 5.036, 3.561], [-2.518, 2.518, 3.561], [-2.518, 5.036, 3.561], [0.0, 0.0, 3.561], [0.0, 3.776, 4.45], [-2.519, 6.295, 4.451], [0.001, 1.258, 4.45], [-2.518, 1.26, 4.45], [-2.514, 3.777, 4.45], [-3.774, 3.775, 5.336], [-1.257, 3.777, 5.341], [-1.259, 6.296, 5.339], [-1.258, 1.26, 5.339], [1.257, 3.776, 5.34], [-1.26, 5.039, 6.232], [-3.774, 2.518, 6.232], [1.261, 5.036, 6.231], [1.26, 2.516, 6.23], [-1.258, 2.517, 6.232], [-2.518, 5.04, 7.095], [-2.517, 2.526, 7.101], [2.519, 5.03, 7.096], [0.001, 5.029, 7.101], [0.002, 2.512, 7.099], [-2.522, 3.788, 7.907], [-2.512, 6.295, 7.914], [0.007, 1.249, 7.911], [-0.006, 6.298, 7.918], [-0.0, 3.77, 7.917], [-2.274, 1.489, 10.703], [-1.01, 4.009, 10.718], [-4.79, 2.758, 10.723], [-3.526, 5.277, 10.733], [-0.39, 2.121, 12.519], [-1.635, 5.904, 12.52], [-2.896, 3.377, 12.52], [0.872, 4.647, 12.526], [-3.53, 5.27, 14.487], [-2.271, 1.495, 14.495], [-4.788, 2.754, 14.49], [-1.012, 4.012, 14.492], [-0.382, 2.124, 16.438], [-1.642, 5.9, 16.438], [-2.899, 3.386, 16.438], [0.874, 4.639, 16.437], [-1.012, 4.012, 18.388], [-4.789, 2.753, 18.383], [-2.271, 1.494, 18.388], [-3.53, 5.271, 18.385]]}}], "notes_on_the_results": {"notes": ["the search could add or remove atoms at the chemical potentials given, as if from a reservoir, and the interface energy includes what that gained; had the two crystals been their only source, with pure elements left over, the same cells would give 0.18 J/m², or less if those elements reacted in turn"]}, "run_times": ["structure search with the learned potential PET-MAD (128 atoms): 1,381 s on 16 vCPUs (AMD EPYC).", "r²SCAN relaxation in our DFT code (128 atoms): 318 s on 16 vCPUs (Intel Xeon).", "r²SCAN single point in our DFT code (128 atoms): 810 s on 16 vCPUs (Intel Xeon)."]}